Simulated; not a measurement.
{"formula": "NiGaV3Se8", "space_group": "R3m", "property": "a calculation that gave no result", "of": {"calculation": "a fit to the energies of spin orders", "settings": {"transition": "Néel"}}, "method": {"name": "a fit to the energies of spin orders, for the crystal as relaxed in r²SCAN", "program": "The DFT code for the ground state"}, "notes": ["Those differ slightly, which adds to the error of any difference between the runs, and can by itself fail a check.", "The remaining notes are on the crystal's structure and ground state.", "r²SCAN's large moments can open a gap in a chalcogenide or pnictide of Fe, Co or Ni that is really a metal, as FeSe is, though a real gap may also be over twice as wide.", "r²SCAN can choose the wrong magnetic order, or give one to a crystal that really has none."], "caution": "The crystal's structure or ground state is in some doubt; see the notes after the results.", "structure": {"cell": {"a": 7.232, "c": 17.883}, "sites": [["Ni", "3a", 0, 0, 0], ["Ga", "3a", 0, 0, 0.3799], ["V", "9b", 0.1434, 0.8566, 0.8439], ["Se", "3a", 0, 0, 0.2439], ["Se", "3a", 0, 0, 0.7518], ["Se", "9b", 0.1521, 0.8479, 0.0923], ["Se", "9b", 0.1671, 0.8329, 0.5908]], "relaxed_in": "r²SCAN", "starting_structure": "a calculated one, made by putting other elements into a structure from the Materials Project or the Crystallography Open Database and relaxing it with the learned potential PET-OMat"}, "ground_state": {"method": "r²SCAN", "program": "dft", "energy_above_hull_meV_per_atom": 5, "magnetic_order": "antiferromagnetic", "kind_of_order_is_decided_in_this_method": false}, "notes_on_the_results": {"notes": ["The calculation in r²SCAN gave no ordering temperature. The couplings were to be fitted to the energies of collinear orders. 14 runs were made, in cells of up to 26 atoms, of which 8 are left out, for moments that changed their sizes or directions. The k-meshes have 72 to 125 points. That leaves too few to fix the couplings, so there are no values. Spins that turn over or change size with their order don't follow a Heisenberg model.", "The remaining notes are on the crystal's structure and ground state.", "The magnetic order is undecided, since the lowest states are too close to rank with confidence.", "The Ni ions lie on a symmetry axis and, by a rough count from the net moment, may have their d level partly filled, and no run started from a Jahn–Teller distortion that alternates from ion to ion. So r²SCAN could have missed a gap that needs such a distortion, or an order of the orbitals or charges."]}, "run_times": {"this_calculation": ["r²SCAN single point, 11 runs (26 atoms, spin-polarised): from 36 s (108 k-points) to 4.8 min (72 k-points) on 16 vCPUs (AMD EPYC), summing to 26 min.", "r²SCAN single point (13 atoms, 5×5×5 k-mesh, spin-polarised): 65 s on 4 vCPUs (AMD EPYC).", "r²SCAN single point (13 atoms, 5×5×5 k-mesh, spin-polarised): 95 s on 16 vCPUs (AMD EPYC).", "r²SCAN single point (26 atoms, 72 k-points, spin-polarised): 29 min on 32 vCPUs (Intel Xeon).", "r²SCAN single point, with its SCF unconverged (26 atoms, 72 k-points, spin-polarised): 11 min on 16 vCPUs (AMD EPYC).", "Together these used 26 vCPU-hours."]}}